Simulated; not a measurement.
{"fragment": "H2O", "formula": "H2O", "face": "Ru(10-11)", "about": "Part of a network of reactions for the thermal atomic layer deposition of Ru on itself. The slab was cut from the crystal at rev-vdW-DF2's lattice (a = 2.711, c = 4.276 Å), and is 6.5 Å thick, with its lowest 50% of atoms held. In rev-vdW-DF2 its surface energy is 10% above that of the lowest face that was tried, (0001). In rev-vdW-DF2's tests of this slab with Cl, CO and an adatom, a finer k-mesh than the energies' moved an energy of adsorption by up to 0.02 eV (1.0%), a wider cell (where the site was the same) by 0.008 eV (0.4%), and more held layers by 0.09 eV (4.8%), where the percentages are of those energies' mean size.", "method": "Plane-wave PAW DFT. rev-vdW-DF2 made the structures and vibrations, from starts that learned potentials proposed, and r²SCAN+rVV10, optB88-vdW and RPBE are single points on those structures. optB88-vdW is close kin to rev-vdW-DF2, so their agreement shows little, and RPBE has no dispersion, so it binds large fragments too weakly. A star marks what is adsorbed. Each fragment is alone in its cell on a clean face, where a film that grows is crowded and rough. Energies are electronic, with no zero-point energy unless they say so. The slab is Ru56, with its lowest 28 atoms held, in a cell of 0.93 nm² by 22.5 Å, with a dipole correction. Its k-mesh is 2×2 shifted for structures and 3×3 for energies, which are extrapolated from a Gaussian smearing of 0.2 eV. Each energy had a search for lower electronic states. rev-vdW-DF2's also tested for a magnet, and the other methods have spin only where it found one. Free molecules and solids were relaxed in rev-vdW-DF2 too, in cells and meshes of their own, and each method has one cutoff for them and the slab. Atoms count as bonded within 1.22 times the sum of their covalent radii plus 0.1 Å, and hollows of different stacking aren't told apart. Wavenumbers are with the slab held still, so by the reduced mass the stretch of a bond to one of its atoms is too low, by up to about half where that atom is much the lighter.", "search": "The learned potential PET-MAD relaxed 32 starts, which were made by docking it at random sites. It then tried 16 changes to the lowest. Another learned potential relaxed 96 more starts. DFT relaxed 4 of the proposed structures.", "known_errors": ["Against 9 binding energies of H, O and small molecules on Ru, Rh and Ir, derived from measurements, the mean absolute error was 0.33 eV (29% of the mean size) in rev-vdW-DF2, 0.49 (43%) in r²SCAN+rVV10, 0.33 (29%) in optB88-vdW and 0.29 (25%) in RPBE. In rev-vdW-DF2, all of them were too strong. RPBE's error is mostly that of NH₃ and two alkanes, which it binds too weakly or not at all. In rev-vdW-DF2, 7 differences between them of over 0.2 eV (0.61 on average) were 25% off, and 100% had the right sign. So rev-vdW-DF2 missed our pass mark (0.2 eV and 25%, with differences under 50% off and 85% right in sign). Trends between faces are barely tested. No measured case had a halogen, a precursor or a large ligand, or was on Mo or a compound.", "A random 75 early fragments were searched again, about three times as hard and from another seed. In rev-vdW-DF2 that found a state over 0.1 eV lower (3% of a mean formation energy) in 6 of them, by at most 0.8 eV. The larger ones among them had had about 50 to 65 starts on PET-MAD, where later ones have 112."], "adsorption_energy_eV": {"reaction": "H2O(g) → H2O*", "rev-vdW-DF2": -0.65, "r²SCAN+rVV10": -0.78, "optB88-vdW": -0.66, "RPBE": -0.26, "range": "0.52 eV, 89% of their mean size (0.13 eV without RPBE)", "signs": "agree"}, "desorption": {"about": "Whole, by detailed balance with an ideal gas, assuming that every collision sticks with no barrier, on 15 sites a nm². It may react sooner. The adsorbate's atoms vibrate harmonically on a rigid slab, with imaginary modes and those under 50 cm⁻¹ raised to that, which understates the entropy of what is loosely bound.", "°C": [200, 300, 400], "rev-vdW-DF2_zero_point_change_on_adsorbing_eV": 0.07, "free_energy_of_adsorption_at_10_Pa_eV": {"rev-vdW-DF2": [0.41, 0.61, 0.82], "r²SCAN+rVV10": [0.28, 0.49, 0.69], "optB88-vdW": [0.4, 0.6, 0.81], "RPBE": [0.8, 1.01, 1.21]}, "log10_rate_constant_per_s": {"rev-vdW-DF2": [8.6, 9.6, 10.3], "r²SCAN+rVV10": [7.3, 8.5, 9.4], "optB88-vdW": [8.5, 9.6, 10.2], "RPBE": [12.8, 13.1, 13.3], "range": [5.5, 4.6, 3.9], "range_without_RPBE": [1.3, 1.1, 0.9]}}, "in_rev-vdW-DF2": {"bonded": "O to 1 Ru", "bonds_to_the_slab_Å": {"O1–Ru(s)": [2.28]}, "own_bonds_Å": {"O1–H2": 0.98, "O1–H3": 0.98}, "bader_charge_e": 0.04, "bader_charges_e": {"O1": -1.1, "H2": 0.57, "H3": 0.57}, "work_function_eV": {"clean": 5.2, "with_it": 4.62}, "d_band_centre_of_the_bonded_atoms_when_clean_eV": -1.37, "largest_move_of_a_slab_atom_Å": 0.06, "wavenumbers_cm-1": "73 76 101 253 492 530 1546 3543 3639", "poses_and_their_eV_above_it_on_the_structures_mesh": [["O to 1 Ru", 0.0], ["O to 1 Ru", 0.13]], "structure_Å": "O1 0.00 0.00 2.32; H2 -0.68 -0.66 2.56; H3 0.86 -0.43 2.49; Ru(s) -0.11 0.07 0.05"}, "run_times": ["a search for a fragment's poses with the learned potential PET-MAD (59 atoms): 70 s on 16 vCPUs (Intel Xeon).", "relaxations with a learned potential, and not DFT (59 atoms): 8 s on one shared H100.", "rev-vdW-DF2 relaxation of a slab, 5 runs (56 to 59 atoms): 27 to 98 s each on 16 vCPUs (AMD EPYC).", "rev-vdW-DF2 single point on a slab, with a search for lower electronic states, 3 runs (56 to 59 atoms): 19 to 333 s each on 16 vCPUs (AMD EPYC, Intel Xeon).", "r²SCAN+rVV10 single point on a slab, with a search for lower electronic states, 2 runs (56 to 59 atoms): 134 to 359 s each on 16 vCPUs (AMD EPYC, Intel Xeon).", "optB88-vdW single point on a slab, with a search for lower electronic states, 2 runs (56 to 59 atoms): 42 to 45 s each on 16 vCPUs (AMD EPYC).", "RPBE single point on a slab, with a search for lower electronic states, 2 runs (56 to 59 atoms): 59 to 65 s each on 16 vCPUs (Intel Xeon).", "rev-vdW-DF2 force constants of an adsorbate by finite differences in the DFT code (59 atoms): 180 s on 16 vCPUs (AMD EPYC)."]}